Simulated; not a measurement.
{"formula": "Re6Se7I4", "space_group": "R3c", "property": "point defect", "of": {"defect": "Te on I's site", "site": ["I", "6a", 0, 0, 0.1397]}, "method": {"name": "HSE06 supercell at one k-point, with the atoms held where r²SCAN+rVV10 left them after a search in PBEsol, and corrected for its size", "program": "VASP 6.6.1, with our DFT code for the band gap and the permittivities, and pydefect 0.10.1 for the correction"}, "notes": ["Only the nearest neighbours are listed, so longer bonds may be left out.", "The remaining notes are on the crystal's structure and ground state.", "The gap in r²SCAN+rVV10 is typically 20 to 30% too narrow, by our tests.", "With spin–orbit coupling a gap in r²SCAN+rVV10 is usually too narrow, so it needn't be nearer the real one than the gap without."], "caution": "Some of these results are doubtful; see the notes after them.", "structure": {"cell": {"a": 10.274, "c": 31.978}, "sites": [["Re", "18b", 0.0175, 0.1544, 0], ["Re", "18b", 0.1561, 0.018, 0.5668], ["Se", "6a", 0, 0, 0.4367], ["Se", "18b", 0.0352, 0.3001, 0.0648], ["Se", "18b", 0.0686, 0.3686, 0.169], ["I", "6a", 0, 0, 0.1397], ["I", "18b", 0.0684, 0.3992, 0.9493]], "relaxed_in": "r²SCAN+rVV10", "starting_structure": "a guess, made by putting other elements into another crystal's structure, and relaxing or resizing it with learned potentials"}, "values": {"host_band_gap_eV": 2.49, "stable_charges": [1, 0, -1], "transition_levels": [{"charges": "+1/0", "above_valence_band_eV": 0.03, "below_conduction_band_eV": 2.46}, {"charges": "0/-1", "above_valence_band_eV": 0.69, "below_conduction_band_eV": 1.81}]}, "ground_state": {"method": "r²SCAN+rVV10", "program": "our DFT code", "energy_above_hull_meV_per_atom": 0, "magnetic_order": "none"}, "notes_on_the_results": {"notes": ["Charges from +1 to −1 were calculated, in a supercell of 68 atoms whose images lie 10.3 Å apart. There, at one mean-value k-point, away from Γ, VASP relaxed nine defect structures with PBEsol, and then, with r²SCAN+rVV10, the best at each charge that the defect held. A relaxation stops, often at its first step in the second functional, once it is predicted to gain under 4 meV more in the first or 8 meV in the second, and that gain is counted. One that runs out of steps may have up to 50 meV left. The size correction (after Kumagai and Oba) uses a static permittivity of 6.3 to 7.3 by axis. Of two sites it is on the one that is lowest at a charge of −1, by 1.06 eV in PBEsol. Its other charges were started only there, and on another site its levels may differ.", "VASP then ran HSE06 on three of the defect's structures and on the perfect cell, with the atoms held. Those are the states that were stable in r²SCAN or might become so, and the hybrid hasn't tested any other charge. The valence-band top is the perfect cell's highest level, moved by r²SCAN's step from its k-point to the true top, and the gap of 2.5 eV is HSE06's by our DFT code. These values leave out spin–orbit coupling, which narrows the ground state's gap by 0.29 eV.", "As the Fermi level rises through the gap, the defect's charge goes from +1 to 0, then −1. (+1/0) lies 0.03 eV above the valence-band top and 2.46 eV below the conduction-band bottom. (0/−1) lies 0.69 eV above the valence-band top and 1.81 eV below the conduction-band bottom.", "Counting from the valence-band top, the study from r²SCAN+rVV10's energies, in the same gap, has (+1/0) at 0.27 eV; (0/−1) at 0.73 eV. Not all of that study's levels are settled.", "At a charge of −1, it has 3 Re at 2.71 Å, where I had 3 Re at 2.78 Å. At a charge of 0, with one unpaired electron and 58% of the atoms' spin on two Re and one Te, it has 3 Re at 2.67 to 2.76 Å, where I had 3 Re at 2.78 Å. At a charge of +1, it has 3 Re at 2.65 to 2.78 Å, where I had 3 Re at 2.78 Å.", "The level (+1/0) lies so near the valence-band top that the charge +1 may not be stable. HSE06 often makes so wide a gap too narrow, by a few tenths of an eV or, in the widest, by over 2 eV, so levels may lie further from one edge or both than is given, and one just inside the true gap may be missed.", "The remaining notes are on the crystal's structure and ground state.", "The ground state's band edges weren't searched for again with spin–orbit coupling, so its gap with that may be too wide."], "on_the_method": {"known_error": "Only two deep acceptors' levels were checked, which were 0.06 and 0.13 eV deeper than measured."}}, "run_times": {"this_property": ["Our DFT code, r²SCAN single point (34 atoms, 16 k-points): 32 s on 4 vCPUs (Intel Xeon).", "Our DFT code, r²SCAN single point (34 atoms, 50 k-points): 42 s on 16 vCPUs (Intel Xeon).", "Our DFT code, r²SCAN single point with band energies, 3 runs (34 atoms): from 26 s (16 k-points, bands at 19 k-points) to 31 s (16 k-points, bands at 14 k-points) on 16 vCPUs, summing to 84 s.", "Our DFT code, HSE06 single point with band energies (34 atoms, 2×2×2 k-mesh, bands at 1 k-point): 7.7 min on 32 vCPUs (Intel Xeon).", "Our DFT code, r²SCAN DFPT Γ-point phonons, permittivity and Born charges with their ground state (34 atoms, 16 k-points, further k-points of its own for the field's response): 8.0 min on 16 vCPUs (Intel Xeon).", "pydefect, finite-size charge corrections, 11 runs: 2 to 5 s each on 4 vCPUs (AMD EPYC), summing to 39 s.", "Its runs, timed or not, include those on the perfect crystal, and the semilocal search for the defect's structures."]}}